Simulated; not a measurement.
{"formula": "Na2Y3(TeO3)4Cl3", "space_group": "C2/c", "property": "Bader charges", "method": {"name": "r²SCAN, with Bader's analysis of the density", "program": "our DFT code", "known_error": "In our tests on over 100 crystals, our DFT code's and VASP's mean charges of an element differed by 0.01 e in the median, and by about 0.3 e at most, in perchlorates, where our DFT code's match a calculation with all the electrons."}, "notes": ["A Bader charge is not an oxidation state: in a salt it's usually smaller, and in an alloy it also counts how the atoms share the space.", "Our own script averages the atoms' charges, and gives any maximum of the density on a bond between two like atoms of a non-metal or metalloid to those atoms.", "The values leave out spin–orbit coupling.", "The remaining notes are on the crystal's structure and ground state.", "The gap in r²SCAN is typically 20 to 30% too narrow, by our tests."], "values": {"mean_charges_e": {"Na": 0.89, "Y": 2.32, "Te": 2.33, "Cl": -0.77, "O": -1.31}, "mean_basin_volumes_Å3": {"Na": 9.1, "Y": 12.2, "Te": 18.5, "Cl": 31.0, "O": 14.5}}, "structure": {"cell": {"a": 23.866, "b": 5.535, "c": 16.63, "beta": 133.95}, "sites": [["Na", "8f", 0.1648, 0.2126, 0.0682], ["Y", "4e", 0, 0.7508, 0.25], ["Y", "8f", 0.001, 0.2505, 0.0852], ["Te", "8f", 0.133, 0.2022, 0.6972], ["Te", "8f", 0.1355, 0.3027, 0.404], ["Cl", "4c", 0.25, 0.25, 0], ["Cl", "8f", 0.2484, 0.2449, 0.6672], ["O", "8f", 0.067, 0.0778, 0.7117], ["O", "8f", 0.0689, 0.4448, 0.5909], ["O", "8f", 0.0708, 0.4263, 0.2574], ["O", "8f", 0.074, 0.0517, 0.3864], ["O", "8f", 0.0847, 0.0174, 0.0769], ["O", "8f", 0.0864, 0.4815, 0.9274]], "relaxed_in": "r²SCAN", "starting_structure": "a calculated one from the Materials Project"}, "ground_state": {"method": "r²SCAN", "program": "our DFT code", "energy_above_hull_meV_per_atom": 0, "magnetic_order": "none"}, "run_times": {"this_property": ["Our DFT code, r²SCAN single point with Bader charges (48 atoms, 60 k-points): 40 s on 16 vCPUs (AMD EPYC)."]}}